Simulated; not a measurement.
{"formula": "V3As2O9", "space_group": "P4bm", "property": "band gap and magnetic moments under pressure", "method": {"name": "r²SCAN+U+rVV10 (U = 1 eV on V), from cells of slightly less and more volume with the shape and atoms relaxed, at 0 K", "program": "dft", "known_error": "In our tests of r²SCAN on nine mostly stiff crystals without moments, the gap's dE/d ln V was on average 1.0 eV from the measured one and its dE/dP 7 meV per GPa, though a soft crystal's error per GPa can be many times that, and those tests say nothing of a magnet's slopes."}, "notes": ["The remaining notes are on the crystal's structure and ground state.", "r²SCAN+U+rVV10 can choose the wrong magnetic order, or give one to a crystal that really has none.", "A U can give moments to a compound with one d electron that really has none, as it does the metal SrVO₃, and VO₂, whose ions really pair."], "caution": "Some of these results are doubtful; see the notes after them.", "structure": {"cell": {"a": 9.048, "c": 4.178}, "sites": [["V", "2a", 0, 0, 0], ["V", "4c", 0.1136, 0.6136, 0.061], ["As", "4c", 0.298, 0.798, 0.6941], ["O", "2a", 0, 0, 0.3847], ["O", "4c", 0.1182, 0.6182, 0.4488], ["O", "4c", 0.4031, 0.9031, 0.9775], ["O", "8d", 0.1245, 0.8207, 0.9101]], "relaxed_in": "r²SCAN+U+rVV10 (U = 1 eV on V)", "starting_structure": "a calculated one from the Materials Project"}, "values": {"gap_slope_with_pressure_meV_per_GPa": null, "gap_slope_with_log_volume_eV": null, "least_direct_gap_slope_with_log_volume_eV": null, "log_moment_slope_with_log_volume": 0.1, "hydrostatic_bulk_modulus_GPa": 29.1}, "ground_state": {"method": "r²SCAN+U+rVV10", "program": "dft", "energy_above_hull_meV_per_atom": 28, "band_gap_eV": 2.2, "magnetic_order": "antiferromagnetic", "kind_of_order_is_decided_in_this_method": false}, "notes_on_the_results": {"notes": ["With 2% less and more volume (steps of 0.02 in ln V), and the shape and atoms relaxed, in the same magnetic order, the pressure changes by +0.72 and −0.44 GPa, which is a bulk modulus of 29.1 GPa. Each 1% of volume changes a by −0.16% and c by 1.32%.", "The r²SCAN+U+rVV10 gap changes by −143 meV when squeezed and by +109 meV when stretched. Those make no single slope. The squeezed side alone gives a dE/d ln V of 7.14 eV and the stretched side 5.46, and neither counts as a result.", "The least direct gap changes by −124 meV when squeezed and by +101 meV when stretched. Those make no single slope. The squeezed side alone gives a dE/d ln V of 6.18 eV and the stretched side 5.04, and neither counts as a result.", "The integral of the spin density's size, which is 0.27 μB per atom, changes by −0.21% when squeezed and by +0.20% when stretched, so d ln m/d ln V is 0.10.", "Its elastic constants give a hydrostatic bulk modulus of 27.0 GPa instead, so the modulus and any slopes are rough.", "The remaining notes are on the crystal's structure and ground state.", "The crystal lies 28 meV per atom above another structure of this formula, one from the Materials Project in space group Cm.", "The magnetic order is undecided, since the lowest states are too close to rank with confidence."]}, "run_times": {"this_property": ["r²SCAN+U+rVV10 relaxation in a fixed cell, 9 runs (56 atoms, 64 k-points, spin-polarised): from 2.7 min (3 steps) to 5.3 min (6 steps) on 16 vCPUs (AMD EPYC), summing to 36 min.", "r²SCAN+U+rVV10 single point with band energies, 3 runs (56 atoms, 64 k-points, spin-polarised): from 1.9 min (bands at 32 k-points) to 3.7 min (bands at 46 k-points) on 16 vCPUs (AMD EPYC), summing to 8.9 min.", "Together these used 12 vCPU-hours."]}}